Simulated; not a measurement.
{"formula": "Fr2LiTmAt6", "space_group": "Fm-3m", "property": "effective masses", "method": {"name": "r²SCAN+rVV10 without spin–orbit coupling or phonons, as the bare bands' conductivity masses, averaged over each edge's carriers at 300 K", "program": "Our DFT code and BoltzTraP2 26.3.1", "known_error": "Without spin–orbit coupling, masses in compounds of Tl, Pb, Bi, Po or At can be far off, and in our tests on two lead chalcogenides were about four times the measured ones or more."}, "notes": ["The distance to the next band is the least at one k-point, among the states within 0.1 eV of the edge.", "Spin–orbit coupling on its heavy atoms can change the masses markedly.", "Real 4f levels, which are left out, can lie within the gap, and then take the place of a band edge.", "Spin–orbit coupling splits a degenerate valence top, and in our tests on nine cubic crystals made the holes' density-of-states mass 1.8 times lighter.", "The remaining notes are on the crystal's structure and ground state.", "Nearly all the compounds of At and Fr from which the hull is built are copies of like elements' compounds, so a missing competing phase is likelier than usual.", "Tm is calculated as trivalent, with its 4f electrons held in the core, so their moment and levels are left out. Its PAW file is pslibrary's, regenerated with an added f projector that was set by agreement with VASP.", "The gap in r²SCAN+rVV10 is usually too narrow, unless a real 4f level lies inside it.", "With spin–orbit coupling a gap in r²SCAN+rVV10 is usually too narrow, so it needn't be nearer the real one than the gap without.", "The ground state's values with spin–orbit coupling are our DFT code's without it, plus the changes that VASP finds in r²SCAN, since our DFT code can't add it with our PAW files that hold 4f electrons in the core."], "caution": "The crystal's structure or ground state is in some doubt; see the notes after the results.", "values": {"electron_mass_mₑ": 1.3, "electron_density_of_states_mass_mₑ": 4.6, "effective_density_of_conduction_states_at_300_K_per_cm3": 2.5e+20, "conduction_bottom_at": "Γ", "distance_to_the_next_conduction_band_eV": 0.0, "hole_mass_mₑ": 1.0, "hole_density_of_states_mass_mₑ": 4.1, "effective_density_of_valence_states_at_300_K_per_cm3": 2.1e+20, "valence_top_at": "Γ", "distance_to_the_next_valence_band_eV": 0.0}, "structure": {"cell": {"a": 12.162}, "sites": [["Fr", "8c", 0.25, 0.25, 0.25], ["Li", "4a", 0, 0, 0], ["Tm", "4b", 0.5, 0.5, 0.5], ["At", "24e", 0.249, 0, 0]], "relaxed_in": "r²SCAN+rVV10", "starting_structure": "a guess, made by putting other elements into another crystal's structure, with its cell estimated from like compounds, by learned potentials and a fit to DFT's volumes"}, "ground_state": {"method": "r²SCAN+rVV10", "program": "our DFT code", "energy_above_hull_meV_per_atom": 9, "magnetic_order_without_4f_moments": "none"}, "notes_on_the_results": {"notes": ["Three bands meet at the conduction bottom, to within 5 meV.", "Three bands meet at the valence top, to within 5 meV.", "The remaining notes are on the crystal's structure and ground state.", "Tm's empty 4f level may really lie below the conduction band, and narrow the gap. Spin–orbit coupling, left out unless a result names it, is strong in At. In our r²SCAN tests it raised four astatides' formation energies by 0.2 eV per At atom, lowered KAtF₄'s by as much, and narrowed the astatides' gaps by up to 0.9 eV.", "The ground state's band edges weren't searched for again with spin–orbit coupling, so its gap with that may be too wide."]}, "run_times": {"this_property": ["Our DFT code, r²SCAN+rVV10 single point with band energies (10 atoms, 3×3×3 k-mesh, bands at 10 k-points): 13 s on 4 vCPUs (AMD EPYC).", "Our DFT code, r²SCAN+rVV10 single point with band energies, 5 runs (10 atoms, 3×3×3 k-mesh): from 19 s (bands at 61 k-points) to 56 s (bands at 320 k-points) on 16 vCPUs, summing to 2.8 min.", "BoltzTraP2, band interpolation and Boltzmann transport (10 atoms, 10 bands, 306 irreducible k-points): 7 s on 4 vCPUs (AMD EPYC).", "Together these used 46 vCPU-minutes."]}}